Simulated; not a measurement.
{"formula": "MnNi2Cu", "space_group": "P4/mmm", "property": "relaxed structure and formation energy", "method": {"name": "r²SCAN", "program": "dft", "known_error": "On magnetic metals in our tests, it missed measured formation enthalpies by 0.08 eV per atom and volumes by 2% on average. Its competing phases and elements may have used any of our builds. Put on one zero, their energies agreed within 0.13 meV per atom in nine of ten, but about one magnetic run in fifty ended in another state."}, "notes": ["A learned potential took the relaxation's first steps, and DFT finished it. No distortion of lower symmetry was looked for, except any that an order of spins or orbitals brings, so the crystal may be unstable against one.", "The hull is built from a list of measured and predicted phases of these elements, in the same method. Most of those were relaxed by a learned potential and then loosely by DFT, which in a few left the potential's cell as it was.", "In our tests the cohesive energies of 22 transition metals missed by 0.4 eV per atom on average, and a compound carries its elements' errors in proportion.", "The states at the Fermi level are averaged over about 0.1 eV.", "The formation energy is relative to antiferromagnetic δ-Mn (lower in r²SCAN than its usual form), ferromagnetic fcc Ni and fcc Cu.", "r²SCAN can give a metal moments that are too large, or that the real one lacks, and can choose the wrong order."], "caution": "Some of these results are doubtful; see the notes after them.", "structure": {"cell": {"a": 2.899, "c": 5.495}, "sites": [["Mn", "1a", 0, 0, 0], ["Ni", "2h", 0.5, 0.5, 0.2567], ["Cu", "1b", 0, 0, 0.5]], "relaxed_in": "r²SCAN", "before_relaxation": {"source": "a calculated one from the Alexandria database", "space_group": "Pmmm", "cell": {"a": 2.687, "b": 3.321, "c": 5.248}, "sites": [["Mn", "1a", 0, 0, 0], ["Ni", "2t", 0.5, 0.5, 0.2522], ["Cu", "1c", 0, 0, 0.5]]}}, "values": {"formation_energy_eV_per_atom": -0.106, "energy_above_hull_meV_per_atom": 68, "cohesive_energy_eV_per_atom": 4.21, "band_gap_eV": 0.0, "states_at_fermi_level_per_eV_per_atom": 0.46, "unenhanced_sommerfeld_coefficient_mJ_per_K2_per_mol_of_atoms": 1.08, "density_g_per_cm3": 8.48, "volume_Å3_per_atom": 11.55, "magnetic_order": "ferromagnetic", "kind_of_order_is_decided_in_this_method": true, "net_moment_μB_per_formula_unit": 4.86, "dimensions_of_bonding": 3, "is_polar": false, "nearest_neighbours_Å": {"Ni–Cu": 2.45, "Mn–Ni": 2.49}, "neighbours": {"Mn": "8 Ni at 2.49 Å, 2 Cu at 2.75 Å and 4 Mn at 2.90 Å", "Ni": "4 Cu at 2.45 Å, 4 Mn at 2.49 Å and 6 Ni (1 at 2.67, 1 at 2.82 and 4 at 2.90 Å)", "Cu": "8 Ni at 2.45 Å, 2 Mn at 2.75 Å and 4 Cu at 2.90 Å"}, "lowest_mixture_of_other_formulas": [{"formula": "MnNi3", "space_group": "Pm-3m", "share_of_atoms": 0.5, "formation_energy_eV_per_atom": -0.203, "structure_is_from": "the Materials Project"}, {"formula": "MnNi", "space_group": "Pm-3m", "share_of_atoms": 0.25, "formation_energy_eV_per_atom": -0.292, "structure_is_from": "the Materials Project"}, {"formula": "Cu", "share_of_atoms": 0.25}], "energy_above_that_mixture_meV_per_atom": 68}, "notes_on_the_results": {"notes": ["The crystal's relaxation moved far from the starting structure.", "The crystal's relaxation began in space group Pmmm with 4 atoms in the primitive cell, and ended within 0.03 Å of the higher symmetry of space group P4/mmm.", "Another structure of this formula, one from Alexandria in space group P4/mmm too but with its atoms arranged differently, lies 27 meV per atom below the crystal. That structure has a formation energy of −0.133 eV per atom and 11.4 Å³ per atom, and is listed with 4 atoms in its primitive cell. On its own mesh of k-points, that structure's gap is zero in r²SCAN."]}, "run_times": {"relaxation_and_ground_state": ["The learned potential PET-OMat, first guess at the structure, which DFT may not use (4 atoms): 8 s on 4 vCPUs (Intel Xeon).", "r²SCAN single point, 18 runs (spin-polarised): from 7 s (4 atoms, 180 k-points) to 42 s (8 atoms, 864 k-points) on 4 vCPUs (Intel Xeon), summing to 6.6 min.", "r²SCAN single point, 4 runs (spin-polarised): from 18 s (8 atoms, 980 k-points) to 50 s (16 atoms, 242 k-points, light settings) on 16 vCPUs (Intel Xeon), summing to 2.1 min.", "r²SCAN relaxation, 8 runs (spin-polarised): from 11 s (4 atoms, 810 k-points, 6 steps) to 41 s (16 atoms, 196 k-points, 8 steps) on 16 vCPUs, summing to 3.4 min.", "r²SCAN single point with band energies (4 atoms, 4,560 k-points, bands at 730 k-points, spin-polarised): 25 s on 16 vCPUs (Intel Xeon).", "Together these used 2.0 vCPU-hours."]}}